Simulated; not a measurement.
{"formula": "C10H8CuN2O6PV", "space_group": "P-1", "property": "relaxed structure and formation energy", "method": {"name": "r²SCAN+rVV10", "program": "dft", "known_error": "On molecular and organic crystals with hydrogen in our tests, none with a Hubbard U, it put 14 formation energies 0.1 eV per atom below their measured enthalpies, and made volumes 5% too small, on average. Its competing phases and elements may have used any of our builds. Put on one zero, their energies agreed within 0.13 meV per atom in nine of ten, but about one magnetic run in fifty ended in another state."}, "notes": ["The hull is built from a list of measured and predicted phases of these elements, in the same method. Most of those were relaxed by a learned potential and then loosely by DFT, which in a few left the potential's cell as it was.", "In our tests the cohesive energies of 22 transition metals missed by 0.4 eV per atom on average, and a compound carries its elements' errors in proportion.", "The formation energy leaves out zero-point energy, which matters with so much hydrogen.", "An organic compound can lie far above the hull and still keep, since its bonds change only over high barriers.", "The groups are judged by their atoms' distances, and leave out bonds to metals.", "A label such as N1 counts that element's sites, in the structure's order.", "Our list of phases has no other structure of this formula, so none was compared.", "r²SCAN binds monovalent Cu in oxides too weakly against divalent Cu and the metal, by about 0.1 eV for each Cu atom in our test against measurement. So it makes Cu₂O unstable against CuO and Cu, though the real one is stable.", "Without a U, the gap in r²SCAN+rVV10 of a compound with moments on an open d shell can be several times too narrow.", "r²SCAN+rVV10 can choose the wrong magnetic order, or give one to a crystal that really has none."], "structure": {"cell": {"a": 5.485, "b": 10.099, "c": 11.574, "alpha": 73.31, "beta": 80.01, "gamma": 87.45}, "sites": [["N", "2i", 0.0774, 0.2638, 0.157], ["N", "2i", 0.4039, 0.188, 0.2991], ["H", "2i", 0.0837, 0.4931, 0.6975], ["H", "2i", 0.0803, 0.7759, 0.978], ["H", "2i", 0.1533, 0.4278, 0.4338], ["H", "2i", 0.2565, 0.8575, 0.4783], ["H", "2i", 0.3094, 0.9439, 0.6563], ["H", "2i", 0.3828, 0.4376, 0.842], ["H", "2i", 0.386, 0.5869, 0.9848], ["H", "2i", 0.468, 0.3309, 0.5662], ["Cu", "2i", 0.3315, 0.1187, 0.1656], ["V", "2i", 0.1357, 0.8001, 0.247], ["C", "2i", 0.076, 0.3379, 0.2374], ["C", "2i", 0.0868, 0.7095, 0.9192], ["C", "2i", 0.0883, 0.5534, 0.7609], ["C", "2i", 0.2556, 0.523, 0.8422], ["C", "2i", 0.2567, 0.6035, 0.9212], ["C", "2i", 0.2551, 0.2913, 0.3211], ["C", "2i", 0.2733, 0.3452, 0.417], ["C", "2i", 0.3962, 0.8137, 0.534], ["C", "2i", 0.4249, 0.863, 0.6314], ["C", "2i", 0.4492, 0.2909, 0.4907], ["P", "2i", 0.3273, 0.109, 0.8907], ["O", "2i", 0.1263, 0.2069, 0.8299], ["O", "2i", 0.1225, 0.9361, 0.2967], ["O", "2i", 0.1222, 0.6635, 0.3623], ["O", "2i", 0.2459, 0.0696, 0.0279], ["O", "2i", 0.3661, 0.9878, 0.8372], ["O", "2i", 0.4355, 0.7962, 0.1466]], "relaxed_in": "r²SCAN+rVV10", "before_relaxation": {"source": "a measured one from the Crystallography Open Database", "space_group": "P-1", "cell": {"a": 5.536, "b": 10.254, "c": 11.75, "alpha": 74.43, "beta": 79.87, "gamma": 85.72}, "sites": [["N", "2i", 0.0775, 0.2649, 0.1608], ["N", "2i", 0.4084, 0.1859, 0.2975], ["H", "2i", 0.0853, 0.5051, 0.6987], ["H", "2i", 0.0853, 0.7559, 0.9684], ["H", "2i", 0.1671, 0.4065, 0.4371], ["H", "2i", 0.2734, 0.8574, 0.4913], ["H", "2i", 0.3152, 0.9347, 0.6539], ["H", "2i", 0.3621, 0.4482, 0.8328], ["H", "2i", 0.3663, 0.5783, 0.966], ["H", "2i", 0.4607, 0.3121, 0.5569], ["Cu", "2i", 0.3384, 0.12, 0.1618], ["V", "2i", 0.1481, 0.8036, 0.2416], ["C", "2i", 0.0762, 0.3362, 0.2419], ["C", "2i", 0.0851, 0.7045, 0.9142], ["C", "2i", 0.0873, 0.5548, 0.7541], ["C", "2i", 0.2527, 0.5215, 0.8333], ["C", "2i", 0.2536, 0.598, 0.9132], ["C", "2i", 0.2566, 0.2874, 0.3236], ["C", "2i", 0.2726, 0.3369, 0.4199], ["C", "2i", 0.3946, 0.8202, 0.5372], ["C", "2i", 0.4204, 0.8659, 0.6348], ["C", "2i", 0.4486, 0.2812, 0.4907], ["P", "2i", 0.3193, 0.1101, 0.8925], ["O", "2i", 0.1101, 0.2015, 0.8366], ["O", "2i", 0.1258, 0.9352, 0.2955], ["O", "2i", 0.1357, 0.67, 0.3522], ["O", "2i", 0.2486, 0.0757, 0.0265], ["O", "2i", 0.3638, 0.9887, 0.8411], ["O", "2i", 0.4522, 0.7978, 0.1468]]}}, "values": {"formation_energy_eV_per_atom": -0.659, "energy_above_hull_meV_per_atom": 204, "cohesive_energy_eV_per_atom": 5.32, "band_gap_eV": 1.97, "gap_is_direct": false, "least_direct_gap_eV": 1.99, "density_g_per_cm3": 2.18, "volume_Å3_per_atom": 10.43, "magnetic_order": "antiferromagnetic", "kind_of_order_is_decided_in_this_method": true, "net_moment_μB_per_formula_unit": 0.0, "covalent_groups_of_non_metals_per_formula_unit": {"C10H8N2": 1, "PO4": 1}, "dimensions_of_bonding": 1, "is_polar": false, "nearest_neighbours_Å": {"H–C": 1.08, "N–C": 1.33, "P–O": 1.51, "V–O": 1.61, "Cu–O": 1.93}, "neighbours": {"N1 and N2": "2 C at 1.33 to 1.35 Å (120° apart) and 1 Cu at 1.97 Å", "H1, H2, H3, H4, H5, H6, H7 and H8": "1 C at 1.08 to 1.09 Å", "Cu": "3 O (1 at 1.93, 1 at 1.94 and 1 at 2.24 Å) and 2 N at 1.97 Å [CuO₃N₂ square pyramid]", "V": "4 O (2 at 1.61 to 1.63 and 2 at 1.83 to 1.85 Å, the nearest two 109° apart) [VO₄ tetrahedron, uneven bonds]", "C1 and C6": "1 N at 1.35 Å and 2 C at 1.39 to 1.47 Å", "C2 and C9": "1 H at 1.08 to 1.09 Å, 1 N at 1.33 Å and 1 C at 1.39 Å (N–C–C 122°)", "C3, C4, C5, C7, C8 and C10": "1 H at 1.08 to 1.09 Å and 2 C at 1.39 Å (C–C–C 119 to 120°)", "P": "4 O (2 at 1.51 and 2 at 1.57 Å)", "O1 and O6": "1 P at 1.57 Å and 1 V at 1.83 to 1.85 Å (P–O–V 133 to 140°)", "O2": "1 V at 1.63 Å and 1 Cu at 2.24 Å (V–O–Cu 114°)", "O3": "1 V at 1.61 Å", "O4 and O5": "1 P at 1.51 Å and 1 Cu at 1.93 to 1.94 Å (P–O–Cu 123 to 137°)"}, "shortest_distances_of_other_pairs_Å": {"Cu–V": 3.26}, "lowest_mixture_of_other_formulas": [{"formula": "(NH4)2HPO4", "space_group": "P2_1/c", "share_of_atoms": 0.394, "formation_energy_eV_per_atom": -1.097, "structure_is_from": "the Materials Project"}, {"formula": "C", "share_of_atoms": 0.34}, {"formula": "V3O5(OH)", "space_group": "P2_1/c", "share_of_atoms": 0.099, "formation_energy_eV_per_atom": -2.485, "structure_is_by_analogy": true}, {"formula": "NH4VP2O7", "space_group": "P2_1/c", "share_of_atoms": 0.074, "formation_energy_eV_per_atom": -1.868, "structure_is_from": "the Materials Project"}, {"formula": "NH4HCO3", "space_group": "Pccn", "share_of_atoms": 0.049, "formation_energy_eV_per_atom": -0.965, "structure_is_from": "the Materials Project"}, {"formula": "Cu", "share_of_atoms": 0.035}, {"formula": "N2", "space_group": "P4_2/mnm", "share_of_atoms": 0.01, "formation_energy_eV_per_atom": -0.047, "structure_is_from": "the Materials Project"}], "energy_above_that_mixture_meV_per_atom": 204}, "measured": ["Measured at an unlisted temperature: a = 5.536 Å, b = 10.254 Å, c = 11.750 Å, α = 74.43°, β = 79.87° and γ = 85.72° (Venegas-Yazigi et al., Inorganic chemistry, 2015; COD 4342742). The relaxed volume is 4.3% smaller. In the measured cell, the relaxed fractional coordinates put every atom but H within 0.14 Å of its measured place, and every H within 0.30 Å. A measured place of H is often rough, above all where it was found with X-rays, which hardly see H and put it too near the atom that it is bonded to."], "notes_on_the_results": {"notes": ["DFT reaches this structure both by itself and after a learned potential has taken the relaxation's first steps. No distortion of lower symmetry was looked for, except any that an order of spins or orbitals brings, so the crystal may be unstable against one.", "Through its 2 N and 3 O, Cu shares corners with 1 V and 2 P. Through its 4 O, V shares corners with 1 Cu and 2 P. Through its 4 O, P shares corners with 2 Cu and 2 V. That count leaves out C.", "The strongest bonds, judged by their lengths, form chains, and the shortest contact between those is H–H at 2.09 Å. Between atoms other than H it is C–O at 3.03 Å.", "The formation energy is relative to N₂ molecules, H₂ molecules, fcc Cu, bcc V, graphite, black P (measured enthalpies usually start from red P or else from white P, which lies higher) and O₂ molecules.", "The band gap is indirect, from the zone-boundary point k = (0, 0.5, 0) to the zone-boundary point k = (0.5, 0.5, 0.5). The least direct gap lies at Γ. Here k is in the reciprocal axes of the conventional cell."]}, "run_times": {"relaxation_and_ground_state": ["The learned potential PET-OMat, first guess at the structure, which DFT may not use (58 atoms): 32 s on 4 vCPUs (Intel Xeon).", "r²SCAN+rVV10 single point, 22 runs: from 8 s (58 atoms, 16 k-points, light settings) to 57 s (58 atoms, 16 k-points, spin-polarised, light settings) on 16 vCPUs, summing to 11 min.", "r²SCAN+rVV10 relaxation, 5 runs (58 atoms, spin-polarised): from 28 s (16 k-points, 2 steps) to 3.7 min (72 k-points, 5 steps) on 16 vCPUs, summing to 9.1 min.", "r²SCAN+rVV10 single point with band energies, 2 runs (58 atoms, 72 k-points, spin-polarised): 2.5 min (bands at 28 k-points) and 3.2 min (bands at 82 k-points) on 16 vCPUs (AMD EPYC).", "Together these used 6.9 vCPU-hours."]}}